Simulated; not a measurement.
{"formula": "Ti4Co2In5", "space_group": "P2/m", "property": "altermagnetism and spin splitting", "method": {"name": "r²SCAN", "program": "dft", "known_error": "Its classing of a given order agreed with a second analysis for all 137 antiferromagnets in our tests, so it is as sure as the calculated order and structure."}, "notes": ["In the calculated order, spins are opposed in all of the Co–Co pairs at 2.52 Å and in none at 3.07 Å. The real crystal's pattern can be another.", "The remaining notes are on the crystal's structure and ground state.", "r²SCAN puts the magnetic metals Cr, Fe and Co too low in energy beside many of their compounds, so one that has been made can seem unstable, most of all where that element is among its competing phases.", "r²SCAN can give a metal moments that are too large, or that the real one lacks, and can choose the wrong order."], "values": {"is_altermagnet": false, "largest_spin_moment_within_a_sphere_μB": 0.99}, "structure": {"cell": {"a": 7.306, "b": 3.067, "c": 8.845, "beta": 95.15}, "sites": [["Ti", "2m", 0.3092, 0, 0.1609], ["Ti", "2m", 0.3074, 0, 0.563], ["Co", "2n", 0.4214, 0.5, 0.3671], ["In", "1b", 0, 0.5, 0], ["In", "2n", 0.038, 0.5, 0.3369], ["In", "2n", 0.3505, 0.5, 0.8608]], "relaxed_in": "r²SCAN", "starting_structure": "a calculated one, made by putting other elements into a structure from the Materials Project or the Crystallography Open Database and relaxing it with the learned potential PET-OMat"}, "ground_state": {"method": "r²SCAN", "program": "dft", "energy_above_hull_meV_per_atom": 15, "magnetic_order": "antiferromagnetic"}, "notes_on_the_results": {"notes": ["It isn't an altermagnet, since an inversion takes one spin's atoms to the other's, which makes the two spins' bands the same at every k-point. None of the orders that were searched is one."]}}